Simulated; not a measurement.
{"formula": "Ba2Ag2ThSe5", "space_group": "C2/m", "property": "effective masses", "method": {"name": "r²SCAN+rVV10 without spin–orbit coupling or phonons, as the bare bands' conductivity masses, averaged over each edge's carriers at 300 K", "program": "The DFT code and BoltzTraP2 26.3.1", "known_error": "We have no test on the bands of thorium, whose masses depend strongly on the functional."}, "notes": ["A carrier's mass is the harmonic mean over directions.", "The distance to the next band is the least at one k-point, among the states within 0.1 eV of the edge.", "In reality an actinide's 5f bands are much changed by spin–orbit coupling and by correlation, which are left out, so the figures for any edge that is made of them are only a rough guide.", "Coordinates of k are in the reciprocal axes of the conventional cell.", "The remaining notes are on the crystal's structure and ground state.", "r²SCAN+rVV10 puts Cu's and Ag's filled d levels too high, so such a compound's gap is typically 0.6 to 1.1 eV too narrow, and can close."], "structure": {"cell": {"a": 14.374, "b": 4.391, "c": 10.209, "beta": 117.76}, "sites": [["Ag", "4i", 0.4297, 0, 0.6944], ["Ba", "4i", 0.1677, 0, 0.7091], ["Th", "2a", 0, 0, 0], ["Se", "2d", 0, 0.5, 0.5], ["Se", "4i", 0.1684, 0, 0.302], ["Se", "4i", 0.383, 0, 0.0556]], "relaxed_in": "r²SCAN+rVV10", "starting_structure": "a calculated one, made by putting other elements into a structure from the Materials Project or the Crystallography Open Database and relaxing it with the learned potential PET-OMat"}, "values": {"electron_mass_mₑ": 0.56, "electron_masses_by_direction_mₑ": {"at 5° from [10−1]": 0.41, "along b": 0.44, "at 16° from [101]": 1.5}, "electron_density_of_states_mass_mₑ": 0.62, "effective_density_of_conduction_states_at_300_K_per_cm3": 1.2e+19, "conduction_bottom_at": "zone-boundary point k = (1, 0, 0)", "distance_to_the_next_conduction_band_eV": 0.92, "hole_mass_mₑ": 0.76, "hole_masses_by_direction_mₑ": {"along b": 0.38, "at 13° from a": 1.1, "at 13° from the normal to the ab plane": 2.4}, "hole_density_of_states_mass_mₑ": 0.89, "effective_density_of_valence_states_at_300_K_per_cm3": 2.1e+19, "valence_top_at": "Γ", "distance_to_the_next_valence_band_eV": 0.09}, "ground_state": {"method": "r²SCAN+rVV10", "program": "dft", "energy_above_hull_meV_per_atom": 0, "magnetic_order": "none"}, "run_times": {"this_property": ["r²SCAN+rVV10 single point with band energies, 5 runs (10 atoms, 36 k-points): from 9 s (bands at 58 k-points) to 29 s (bands at 320 k-points) on 16 vCPUs (Intel Xeon), summing to 1.7 min.", "r²SCAN+rVV10 single point with band energies (10 atoms, 36 k-points, bands at 15 k-points): 16 s on 4 vCPUs (Intel Xeon).", "BoltzTraP2, band interpolation and Boltzmann transport (10 atoms, 4 bands, 485 irreducible k-points): 21 s on 4 vCPUs (Intel Xeon).", "Together these used 29 vCPU-minutes."]}}